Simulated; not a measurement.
{"formula": "SrAl2(PO4)2F2", "space_group": "P2_12_12_1", "property": "Pockels effect", "method": {"name": "r²SCAN perturbation theory for χ⁽²⁾, the Raman tensors, the Born charges and the vibrations at Γ, in a clamped cell at 0 K and at low optical frequency", "program": "The DFT code, with our own scripts for combining those by Veithen, Gonze and Ghosez's formula", "known_error": "In our tests on ten bulk crystals with gaps over 1.5 eV in r²SCAN, a main entry was typically 16% from the measured one and 0.6 to 1.3 times it, but three or four times off against films of AlN and GaN, and other entries were rougher."}, "notes": ["r is in Voigt's notation, with x, y and z along a, b and c. Symmetry gives the entries that aren't listed, and all change sign in the inverted crystal.", "Each largest value is over all polarisations of the light and directions of the field. The field's sense, which isn't given, is the one that makes r positive, and its parts' signs follow that.", "A field E changes the refractive index n by −n³rE/2.", "The remaining notes are on the crystal's structure and ground state.", "The gap in r²SCAN is typically 20 to 30% too narrow, by our tests."], "structure": {"cell": {"a": 4.668, "b": 12.029, "c": 12.206}, "sites": [["Sr", "4a", 0.2473, 0.0042, 0.2633], ["Al", "4a", 0.0054, 0.1439, 0.5021], ["Al", "4a", 0.2475, 0.2499, 0.1067], ["P", "4a", 0.0278, 0.5345, 0.4993], ["P", "4a", 0.2459, 0.2599, 0.7165], ["O", "4a", 0.0118, 0.8058, 0.7188], ["O", "4a", 0.0324, 0.7936, 0.2933], ["O", "4a", 0.092, 0.1055, 0.0948], ["O", "4a", 0.0983, 0.6045, 0.6026], ["O", "4a", 0.1305, 0.6424, 0.1494], ["O", "4a", 0.1506, 0.1618, 0.644], ["O", "4a", 0.2003, 0.9518, 0.9593], ["O", "4a", 0.214, 0.5262, 0.9528], ["F", "4a", 0.0165, 0.2919, 0.9937], ["F", "4a", 0.2145, 0.2632, 0.4614]], "relaxed_in": "r²SCAN", "starting_structure": "a measured one from the Crystallography Open Database"}, "values": {"largest_r_pm_per_V": 0.39, "largest_n3r_pm_per_V": 1.55, "largest_n3r_over_the_permittivity_along_the_field_pm_per_V": 0.23, "of_the_largest_r": {"light_polarised": "at θ = 90° from z and φ = 45° from x", "field": "along c", "electrons_part_pm_per_V": 0.03, "ions_part_pm_per_V": 0.36, "clamped_permittivity_along_the_field": 6.63, "vibrations_that_give_most": [{"frequency_cm-1": 41, "part_pm_per_V": 0.19, "kinetic_energy": "91% on Sr"}]}, "r_pm_per_V": {"r63": 0.39, "r41": -0.34, "r52": 0.16}, "electrons_parts_pm_per_V": {"r63": 0.03, "r41": 0.03, "r52": 0.03}, "ions_parts_pm_per_V": {"r63": 0.36, "r41": -0.37, "r52": 0.13}, "refractive_indices_for_light_polarised": {"along a": 1.578, "along b": 1.605, "along c": 1.607}}, "ground_state": {"method": "r²SCAN", "program": "dft", "energy_above_hull_meV_per_atom": 0, "magnetic_order": "none"}, "notes_on_the_results": {"notes": ["The electrons' response keeps r²SCAN's own gap, which is about 6.3 eV on its k-mesh, though a mesh can miss the band edges. The cell is clamped, as above its acoustic resonances, so the part that a piezoelectric strain adds is left out.", "The product n³r is largest for about the same light and field as r.", "The ratio of n³r to the clamped permittivity along the field is largest for about the same light and field as r."]}, "run_times": {"this_property": ["r²SCAN DFPT Raman tensors and χ⁽²⁾ with their ground state (60 atoms, 4 k-points, 32-point k-mesh for the density and further k-points of its own for the field's response): 1.7 min on 16 vCPUs (AMD EPYC).", "r²SCAN DFPT Γ-point phonons, permittivity and Born charges with their ground state (60 atoms, 12 k-points, further k-points of its own for the field's response): 3.9 min on 16 vCPUs (AMD EPYC).", "Together these used 90 vCPU-minutes."]}}